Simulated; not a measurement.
{"formula": "Hg2ZrS2", "space_group": "P-3m1", "property": "band gap", "method": {"name": "HSE06, without phonons or spin–orbit coupling, but for the values that name the coupling", "program": "dft", "known_error": "In our tests on 27 semiconductors to which it gave under 1 eV, HSE06 missed the measured gap by 0.2 eV on average."}, "notes": ["HSE06's band edges were sought on its k-mesh, at points where the ground state's bands lie at or near their edges, and where its own levels pointed to a narrower gap. So a place that symmetry doesn't fix is usually taken from those bands, and is only rough.", "The change that spin–orbit coupling makes to the gap is from HSE06 made self-consistent with it.", "Coordinates of k are in the reciprocal axes of the conventional cell."], "structure": {"cell": {"a": 3.618, "c": 11.072}, "sites": [["Hg", "2d", "1/3", "2/3", 0.387], ["Zr", "1a", 0, 0, 0], ["S", "2d", "1/3", "2/3", 0.8663]], "relaxed_in": "r²SCAN+rVV10", "starting_structure": "a calculated one from the Alexandria database"}, "values": {"band_gap_eV": 0.35, "gap_type": "indirect", "valence_top_at": "near k = (0.3, 0.25, 0.48)", "conduction_bottom_at": "M", "least_direct_gap_eV": 0.49, "least_direct_gap_at": "near k = (0, 0.42, 0.44)", "band_gap_with_spin_orbit_eV": 0.34, "least_direct_gap_with_spin_orbit_eV": 0.48}, "ground_state": {"method": "r²SCAN+rVV10", "program": "dft", "energy_above_hull_meV_per_atom": 40, "band_gap_eV": 0.27, "band_gap_with_spin_orbit_eV": 0.26, "magnetic_order": "none"}, "notes_on_the_results": {"notes": ["The coupling changes the ground state's gap by at most a third, and on average narrows its direct gaps by under a third of the least one, so the bands are taken not to be inverted by it.", "The remaining notes are on the crystal's structure and ground state.", "The crystal's relaxation began in space group C2/m with 5 atoms in the primitive cell, and ended within 0.03 Å of the higher symmetry of space group P-3m1."]}, "run_times": {"this_property": ["HSE06 single point with band energies, 3 runs (5 atoms, 128 k-points): from 16 s (bands at 6 k-points) to 26 s (bands at 16 k-points) on 16 vCPUs (AMD EPYC), summing to 60 s.", "HSE06+SOC single point with band energies, 3 runs (5 atoms, 128 k-points): from 2.0 min (bands at 3 k-points) to 2.2 min (bands at 17 k-points) on 16 vCPUs (AMD EPYC), summing to 6.4 min.", "Together these used 2.0 vCPU-hours."]}}